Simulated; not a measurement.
{"series": "CoH(PF3)4* → CoH(PF3)3* + PF3* on CoSi₂(111)", "what_changes": "the layer that covers the face", "about": "These values are gathered from the members' own records, and the series may have further members that aren't given here. A pair of members is compared in the methods that have both. The methods disagree on it if two put it in opposite orders, each by more than any stated margin, and it's otherwise too close to tell if one is within that margin. Signs are counted likewise. A percentage is null where the mean size is within the margin. Agreement between methods doesn't show that they're right.", "quantities": [{"quantity": "the top above the free molecule, in eV", "methods_and_checks": ["Plane-wave PAW DFT. rev-vdW-DF2 made the structures and vibrations, from starts that learned potentials proposed, and r²SCAN+rVV10, optB88-vdW and RPBE are single points on those structures. optB88-vdW is close kin to rev-vdW-DF2, so their agreement shows little. RPBE has no dispersion, so it binds large fragments too weakly, to the slab and to each other. A star marks what is adsorbed. Energies are electronic, with no zero-point energy unless they say so. PET-MAD ran with D3 dispersion. A covered cell keeps its whole layer, and no barrier to getting through that is counted. Against 15 barriers of small molecules on Ru, Rh, Ir and NiAl, derived from measurements (three are those of functionals that match molecular beams, one of them RPBE), the mean absolute error was 0.41 eV (46% of the mean size) in rev-vdW-DF2, 0.50 (55%) in r²SCAN+rVV10, 0.35 (39%) in optB88-vdW and 0.16 (18%) in RPBE. On average rev-vdW-DF2 put the 7 from the gas 0.56 eV (77%) too low, the 5 splittings on the surface 0.29 eV (31%) too low and the 3 recombinations 0.28 eV (22%) too high. In rev-vdW-DF2, 29 differences between them of over 0.2 eV (0.87 on average) were 58% off, and 86% had the right sign. So rev-vdW-DF2 missed our pass mark (0.2 eV and 25%, with differences under 50% off and 85% right in sign). RPBE met it. Trends between faces are barely tested. No measured case had a halogen, a precursor or a large ligand, or was on Mo or a silicide. That check is of clean faces. Among spectators only two values were checked, water's binding among O on Ru and CO's barrier to burning among O on Rh (with 0.44 of a layer, against the measured 0.5), and the mean absolute error was 0.18 eV (20% of the mean size) in rev-vdW-DF2, 0.33 (37%) in r²SCAN+rVV10, 0.18 (21%) in optB88-vdW and 0.27 (30%) in RPBE. These are too few for a pass."], "members": [{"member": "none", "rev-vdW-DF2": 1.09, "r²SCAN+rVV10": 1.29, "optB88-vdW": 0.8, "RPBE": 2.07}, {"member": "N(CH3)2*, 4 in the cell, or 2.7 a nm²", "rev-vdW-DF2": 0.54, "r²SCAN+rVV10": 0.77, "optB88-vdW": 0.07, "RPBE": 2.43}, {"member": "CH3*, 6 in the cell, or 4.0 a nm²", "note": "Its own record lists doubts. ", "r²SCAN+rVV10": 1.75, "optB88-vdW": 0.98, "RPBE": 2.92}, {"member": "I*, 7 in the cell, or 4.7 a nm²", "note": "On the lowest proposed path DFT couldn't converge this step's saddle, so the barrier is only an estimate, which may be too high or too low.", "r²SCAN+rVV10": 1.64, "optB88-vdW": 1.15, "RPBE": 2.18}, {"member": "Cl*, 8 in the cell, or 5.4 a nm²", "note": "On the lowest proposed path DFT couldn't converge this step's saddle, so the barrier is only an estimate, which may be too high or too low. Its own record lists doubts.", "r²SCAN+rVV10": 1.47, "optB88-vdW": 0.91, "RPBE": 3.08}, {"member": "Co*, 9 in the cell, or 6.1 a nm²", "note": "On the lowest proposed path DFT found no saddle, and its start relaxed straight to the products. Its own record lists doubts.", "rev-vdW-DF2": -1.01, "r²SCAN+rVV10": -1.24, "optB88-vdW": -1.13, "RPBE": 1.19}, {"member": "H*, 12 in the cell, or 8.1 a nm²", "note": "On the lowest proposed path DFT couldn't converge this step's saddle, so the barrier is only an estimate, which may be too high or too low. Its own record lists doubts. ", "rev-vdW-DF2": 0.89, "r²SCAN+rVV10": 1.01, "optB88-vdW": 0.58, "RPBE": 2.48}, {"member": "Si*, 24 in the cell, or 16.1 a nm²", "note": "The saddle's mode hardly changes the reacting Co–P distance, so it's mainly another motion, such as a turn, a slide or an approach to the slab. Its own record lists doubts.", "rev-vdW-DF2": 0.42, "r²SCAN+rVV10": 0.27, "optB88-vdW": 0.18, "RPBE": 1.86}]}]}